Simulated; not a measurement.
{"formula": "CsDyZnTe3", "space_group": "Cmcm", "property": "relaxed structure and ground state", "method": {"name": "r²SCAN+D3", "program": "our DFT code", "in_general": "The crystal is relaxed with density functional theory in our DFT code, a plane-wave PAW code, using r²SCAN+D3, with spin. That is r²SCAN, a meta-GGA functional, with the D3(BJ) correction for dispersion forces. DFT starts from a learned potential's guess (PET-MAD or PET-OMat) where that lies near the starting structure, and from the starting structure too where the guess goes far. A few collinear magnetic orders are tried wherever a moment survives, and the relaxation keeps the starting symmetry unless such an order lowers it. All this is at 0 K, for perfectly ordered crystals, without zero-point energy, spin–orbit coupling or a Hubbard U. D3 adds an attraction between pairs of atoms, whose strength goes by their elements and their numbers of neighbours. It is used with Becke–Johnson damping and without its three-body term. D4 has one, but its pair terms differ too, since they depend on charges and have other fitted numbers. In the binding between layers, chains or molecules, that difference outweighed the triples in about half of 38 crystals that we compared. For some elements the pairs' strength can change abruptly with the number of neighbours, which put steps of up to 75 meV per atom in the energies of their measured crystals as we scaled the cells. Such steps turned up with Cr, Mn, Fe, Co, Ni, Ge, Mo, Tc, Ru, Pd, In, Sn, W, Re, Tl and Pb, though seldom with some of them.", "caveats": ["Holding 4f in the core leaves false steps in formation energy. Beyond La's own error against measurement, our sesquioxides in plain r²SCAN are bound too weakly by 0.4 eV for each Pr, 0.25 for Nd and 0.1 for Sm, and too strongly by up to 0.1 for Tb to Er and 0.2 for Tm.", "The steps are smaller in alloys. The energy above competing phases mostly cancels these steps. A frozen 4f shell overstates the lanthanides' contraction. In our r²SCAN tests against measured cells, insulators' volumes were typically 2% too large with Pr or Nd and 1 to 2% too small with Dy to Tm, against 0.5% too large with Y, La or Lu.", "Spin–orbit coupling, which is left out, may narrow this gap. In our tests on 257 tellurides, pooled over methods from PBE and r²SCAN to hybrids and G₀W₀, it took 0.2 eV off the gap in the median, and up to 0.6.", "Our PAW files hold the 4f electrons of Dy in the core, as those of a trivalent ion, so its 4f moments and levels are left out unless a method treats that shell by name."]}, "notes": ["Dy is calculated as trivalent, with its 4f electrons held in the core, so their moment and levels are left out. Its PAW file is pslibrary's, regenerated by Quantum ESPRESSO 7.5's atomic code with an added f projector that was set by agreement with VASP.", "Holding 4f in the core leaves false steps in formation energy. Beyond La's own error against measurement, our sesquioxides in plain r²SCAN are bound too weakly by 0.4 eV for each Pr, 0.25 for Nd and 0.1 for Sm, and too strongly by up to 0.1 for Tb to Er and 0.2 for Tm. Gd's and Lu's, with 4f in the valence, are 0.15 and 0.2 too weak on that scale. The steps are smaller in alloys. The energy above competing phases mostly cancels these steps. A frozen 4f shell overstates the lanthanides' contraction. In our r²SCAN tests against measured cells, insulators' volumes were typically 2% too large with Pr or Nd and 1 to 2% too small with Dy to Tm, against 0.5% too large with Y, La or Lu."], "structure": {"cell": {"a": 4.377, "b": 16.798, "c": 11.61}, "sites": [["Cs", "4c", 0, 0.2555, 0.25], ["Dy", "4a", 0, 0, 0], ["Zn", "4c", 0, 0.5397, 0.25], ["Te", "4c", 0, 0.9417, 0.25], ["Te", "8f", 0, 0.3776, 0.5574]], "relaxed_in": "r²SCAN+D3", "starting_structure": "a measured one from the Crystallography Open Database", "before_relaxation": {"space_group": "Cmcm", "cell": {"a": 4.384, "b": 16.709, "c": 11.619}, "sites": [["Cs", "4c", 0, 0.2558, 0.25], ["Dy", "4a", 0, 0, 0], ["Zn", "4c", 0, 0.5395, 0.25], ["Te", "4c", 0, 0.9411, 0.25], ["Te", "8f", 0, 0.3773, 0.5566]]}}, "values": {"volume_Å3_per_atom": 35.56, "density_g_per_cm3": 5.79, "formation_energy_eV_per_atom": -1.303, "band_gap_eV": 1.73, "least_direct_gap_eV": 1.73, "magnetic_order_without_4f_moments": "none"}, "measured": ["Measured at 153 K: a = 4.384 Å, b = 16.709 Å and c = 11.619 Å (Yao et al., Inorganic Chemistry, 2004; COD 4312033). The relaxed volume is 0.3% larger. In the measured cell, the relaxed fractional coordinates put every atom within 0.02 Å of its measured place."], "notes_on_the_results": {"notes": ["Relaxed CsDyZnTe₃: space group Cmcm, 12 atoms in the primitive cell, 35.56 Å³ per atom, 5.79 g/cm³", "Neighbours: Cs has 8 Te (2 at 3.82, 4 at 3.85 and 2 at 4.12 Å). Dy has 6 Te (2 at 3.06 and 4 at 3.08 Å) [DyTe₆ octahedron]. Zn has 4 Te (2 at 2.63 and 2 at 2.74 Å) [ZnTe₄ tetrahedron, angles 106 to 116°]. Te1 has 2 Zn at 2.74 Å (106° apart), 2 Dy at 3.06 Å and 2 Cs at 3.82 Å. Te2 has 1 Zn at 2.63 Å, 2 Dy at 3.08 Å and 3 Cs (2 at 3.85 and 1 at 4.12 Å). The shortest Dy–Zn distance is 3.70 Å.", "Formation energy: −1.303 eV per atom, from bcc Cs (space group Im-3m), hcp Dy (space group P6_3/mmc, with weak ferromagnetic 5d moments in r²SCAN+D3), hcp Zn (space group P6_3/mmc) and trigonal Te (space group P3_121).", "Magnetism: no moments survive from a start with parallel spins. Dy's 4f moment is left out, since its 4f electrons are held in the core.", "Band gap (r²SCAN+D3): 1.73 eV, direct, at Γ. Spin–orbit coupling, which is left out, may narrow this gap. In our tests on 257 tellurides, pooled over methods from PBE and r²SCAN to hybrids and G₀W₀, it took 0.2 eV off the gap in the median, and up to 0.6."]}, "run_times": {"this_calculation": ["Our DFT code, r²SCAN+D3 single point (12 atoms, 24 k-points, spin-polarised): 52 s on 4 vCPUs (Intel Xeon).", "Our DFT code, r²SCAN+D3 relaxation (12 atoms, 24 k-points, 6 steps): 67 s on 4 vCPUs (Intel Xeon).", "Our DFT code, r²SCAN+D3 relaxation (12 atoms, 120 k-points, 3 steps): 11 s on 16 vCPUs (AMD EPYC).", "Our DFT code, r²SCAN+D3 single point with band energies (12 atoms, 24 k-points, bands at 48 k-points): 7 s on 16 vCPUs (AMD EPYC).", "Our DFT code, r²SCAN+D3 single point with band energies (12 atoms, 24 k-points, bands at 8 k-points): 23 s on 4 vCPUs (Intel Xeon).", "s-dftd3, D3 dispersion energies at several volumes (12 atoms): 1 s on 4 vCPUs (AMD EPYC).", "Together these used 14 vCPU-minutes."]}}